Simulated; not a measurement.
{"formula": "CoTa2S6", "space_group": "C2/m", "property": "refractive index and optical absorption", "method": {"name": "r²SCAN+rVV10 by independent particles, moved to HSE06's gap, without excitons, local fields, phonons or spin–orbit coupling", "program": "dft", "known_error": "We have no test on magnets, and in our tests on 54 other crystals with direct gaps over 1.2 eV, it missed the refractive index measured below the gap by 3% on average."}, "notes": ["HSE06 can open a false gap in a magnetic chalcogenide, pnictide or intermetallic compound of V, Cr, Fe, Co or Ni that is really a metal, or make a real gap far too wide: in one of our tests three times the measured one.", "The onsets share the error of HSE06's gap. In our tests on 44 magnetic insulators of 3d metals, HSE06 missed the measured gap, mostly an edge of absorption, by 0.7 eV on average, and was usually too wide.", "The remaining notes are on the crystal's structure and ground state.", "r²SCAN's large moments can open a gap in a chalcogenide or pnictide of Fe, Co or Ni that is really a metal, as FeSe is, though a real gap may also be over twice as wide.", "r²SCAN+rVV10 can choose the wrong magnetic order, or give one to a crystal that really has none."], "caution": "Some of these results are doubtful; see the notes after them.", "structure": {"cell": {"a": 11.974, "b": 3.266, "c": 9.921, "beta": 117.67}, "sites": [["Co", "2a", 0, 0, 0], ["Ta", "4i", 0.3153, 0, 0.7083], ["S", "4i", 0.0089, 0, 0.2273], ["S", "4i", 0.2072, 0, 0.1182], ["S", "4i", 0.3423, 0, 0.4627]], "relaxed_in": "r²SCAN+rVV10", "starting_structure": "a calculated one from the Alexandria database"}, "values": {"refractive_index_at_long_wavelengths": 3.85, "electronic_permittivity": 14.8, "refractive_index_at_589_nm": 3.2, "refractive_index_at_589_nm_by_polarisation": {"at 17° from b": 2.75, "at 11° from a": 3.21, "at 40° from c": 3.69}, "birefringence_at_long_wavelengths": 1.719, "birefringence_at_589_nm": 0.947, "abbe_number": null, "onset_of_direct_absorption_at_1_per_μm_eV": 0.76, "onset_above_band_gap_eV": 0.32, "onset_of_direct_absorption_at_10_per_μm_eV": 0.85, "direct_absorption_at_589_nm_per_μm": 22, "efficiency_of_an_ideal_solar_cell_0.5_μm_thick_by_direct_absorption_percent": 10.1}, "ground_state": {"method": "r²SCAN+rVV10", "program": "dft", "energy_above_hull_meV_per_atom": 48, "magnetic_order": "antiferromagnetic", "kind_of_order_is_decided_in_this_method": false}, "notes_on_the_results": {"notes": ["Every transition is moved up by 0.30 eV, which makes the least direct gap 0.51 eV, as in HSE06. The band gap in HSE06 is 0.44 eV, and without phonons nothing is absorbed between the two.", "The transition across r²SCAN+rVV10's least direct gap is forbidden or nearly so: its Kane energy 2|p|²/m is under 0.01 eV. The first transition at that point whose mean Kane energy is 1 eV or more lies 2.64 eV higher.", "Some polarisation reaches 1 per μm at 0.74 eV, and at 0.87 eV all of them do, a spread of 0.12 eV. The first polarisation lies at 30° from b and the last at 23° from c, 86° apart.", "Up to 8 eV, the mean ε₂, smoothed, has peaks of 10 at 1.2 eV and 10 at 5.8 eV.", "Light of 589 nm lies above the direct gap, so the index there is the real part of a complex one, which we haven't tested and which can change fast with the wavelength. The mean index rises by 0.0243 from 656 to 486 nm, for an Abbe number of 90.2, which doesn't count, since the crystal absorbs at or near those wavelengths.", "Sunlight (AM1.5G) offers 66.8 mA/cm² above the band gap of 0.44 eV, of which a film 500 nm thick on a mirror, with no reflection at its front, absorbs 59.1 by direct transitions. With only the radiative loss of a perfect absorber with that gap, a film's efficiency would be 10.1%. That is as uncertain as the absorption near the edge.", "The shift exceeds the gap that it corrects, so the strength of the absorption near the edge is uncertain. Where that absorption is strong, the index is uncertain too, even at long wavelengths. In a magnet one shift for all transitions is crude, and those within an ion's own shell, which colour many such crystals, are missing. Its magnetic order, with its orbitals, has less symmetry than the given structure, and so adds to any difference between polarisations. Domains, or warmth, would average that part out. Local fields would lower the index and the absorption most for light polarised perpendicular to its layers. In our tests on four layered semiconductors, that index less the one within the layers was 0.2 to 0.6 too high, so a large birefringence may be half the real one, and a small one many times too small or of the wrong sign.", "The remaining notes are on the crystal's structure and ground state.", "In its magnetic order, a distortion strains the crystal by up to 1.8% and shifts atoms by up to 0.10 Å, which is averaged out in the structure that is given.", "The ground state's band edges weren't searched for again with spin–orbit coupling, so its gap with that may be too wide."]}, "run_times": {"this_property": ["HSE06 single point with band energies, 4 runs (36 atoms, 12 k-points, spin-polarised): from 2.3 min (bands at 10 k-points) to 7.4 min (bands at 14 k-points) on 32 vCPUs, summing to 19 min.", "PBEsol+U single point, 2 runs (36 atoms, 6 k-points, spin-polarised): 24 to 32 s each on 4 vCPUs (AMD EPYC).", "PBEsol+U search for the lowest filling of the orbitals (36 atoms, 6 k-points, spin-polarised, light settings): 5.8 min on 4 vCPUs (AMD EPYC).", "HSE06 single point with band energies (36 atoms, 12 k-points, bands at 10 k-points, spin-polarised): 35 min on 32 vCPUs (Intel Xeon).", "r²SCAN+rVV10 single point with independent-particle optics (36 atoms, 200 k-points, 193 empty bands, spin-polarised): 2.2 h on 32 vCPUs (AMD EPYC).", "r²SCAN+rVV10 single point with independent-particle optics (36 atoms, 200 k-points, 1 k-point for the optics, 103 empty bands, spin-polarised): 28 min on 16 vCPUs (AMD EPYC).", "Together these used 109 vCPU-hours."]}}